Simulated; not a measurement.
{"formula": "Hg4TeSe2S", "space_group": "I-42m", "property": "relaxed structure and formation energy", "method": {"name": "r²SCAN+rVV10", "program": "our DFT code", "known_error": "On compounds with a large volume per atom in our tests, it missed measured formation enthalpies by 0.06 eV per atom and volumes by 1.7% on average. Its competing phases and elements may have used one too. Put on one zero, their energies agreed within 0.13 meV per atom in nine of ten, but about one magnetic run in fifty ended in another state."}, "notes": ["A learned potential took the relaxation's first steps, and DFT finished it. No distortion of lower symmetry was looked for, except any that an order of spins or orbitals brings, so the crystal may be unstable against one.", "The values with spin–orbit coupling rest on a further run, with no atom moved. All the others leave it out. In our tests on six compounds, our DFT code and VASP differed by 0.01 eV per atom on average in the coupling's effect on the formation energy.", "The hull is built from a list of measured and predicted phases of these elements, in the same method. Most of those were relaxed by a learned potential and then loosely by DFT, which in a few left the potential's cell as it was.", "Our list of phases has no other structure of this formula, so none was compared."], "caution": "Some of these results are doubtful; see the notes after them.", "structure": {"cell": {"a": 6.181, "c": 12.323}, "sites": [["Hg", "8i", 0.2331, 0.2331, 0.374], ["Te", "2a", 0, 0, 0], ["Se", "4d", 0, 0.5, 0.25], ["S", "2b", 0, 0, 0.5]], "relaxed_in": "r²SCAN+rVV10", "before_relaxation": {"source": "a calculated one from the Alexandria database", "space_group": "I-42m", "cell": {"a": 6.297, "c": 12.551}, "sites": [["Hg", "8i", 0.2339, 0.2339, 0.3743], ["Te", "2a", 0, 0, 0], ["Se", "4d", 0, 0.5, 0.25], ["S", "2b", 0, 0, 0.5]]}}, "values": {"formation_energy_eV_per_atom": -0.198, "energy_above_hull_meV_per_atom": 30, "cohesive_energy_eV_per_atom": 1.94, "band_gap_eV": 0.0, "states_at_fermi_level_per_eV_per_atom": 0.006, "unenhanced_sommerfeld_coefficient_mJ_per_K2_per_mol_of_atoms": 0.014, "density_g_per_cm3": 7.9, "volume_Å3_per_atom": 29.43, "magnetic_order": "none", "formation_energy_with_spin_orbit_eV_per_atom": -0.211, "band_gap_with_spin_orbit_eV": 0.0, "states_at_fermi_level_with_spin_orbit_per_eV_per_atom": 0.001, "dimensions_of_bonding": 3, "is_polar": false, "nearest_neighbours_Å": {"Hg–S": 2.56, "Hg–Se": 2.67, "Hg–Te": 2.8}, "neighbours": {"Hg": "1 S at 2.56 Å, 2 Se at 2.67 Å and 1 Te at 2.80 Å [HgSSe₂Te tetrahedron, angles 106 to 113°]", "Te": "4 Hg at 2.80 Å", "Se": "4 Hg at 2.67 Å", "S": "4 Hg at 2.56 Å"}, "lowest_mixture_of_other_formulas": [{"formula": "HgSe", "space_group": "P3_221", "share_of_atoms": 0.5, "formation_energy_eV_per_atom": -0.254, "structure_is_from": "the Materials Project"}, {"formula": "HgS", "space_group": "P3_221", "share_of_atoms": 0.25, "formation_energy_eV_per_atom": -0.242, "structure_is_from": "the Materials Project"}, {"formula": "HgTe", "space_group": "F-43m", "share_of_atoms": 0.25, "formation_energy_eV_per_atom": -0.161, "structure_is_from": "the Materials Project"}], "energy_above_that_mixture_meV_per_atom": 30}, "notes_on_the_results": {"notes": ["The states at the Fermi level are averaged over about 0.1 eV. The mesh of k-points doesn't resolve so few, so they and the Sommerfeld coefficient are only rough.", "Through its 1 Te, 2 Se and 1 S, Hg shares corners with 12 Hg (Hg–S/Se/Te–Hg 105 to 113°).", "The formation energy is relative to solid Hg, trigonal Te, trigonal Se and orthorhombic S₈.", "The HgSe in the mixture lies 24 meV per atom below its usual form, which is in space group F-43m (COD 9000047).", "No lower state came from starting with parallel spins.", "Any gap is under 0.05 eV, as the valence and conduction bands touch or nearly do. They are at most 0.01 eV apart.", "With spin–orbit coupling any gap is at most 0.03 eV.", "Its bands, in r²SCAN+rVV10, touch or overlap only slightly, and that functional can close a real gap."]}, "run_times": {"relaxation_and_ground_state": ["The learned potential PET-MAD, first guess at the structure, which DFT may not use (8 atoms): 13 s on 4 vCPUs (AMD EPYC).", "Our DFT code, r²SCAN+rVV10 single point, 5 runs (8 atoms): from 13 s (147 k-points, spin-polarised, light settings) to 25 s (36 k-points, spin-polarised) on 4 vCPUs, summing to 91 s.", "Our DFT code, r²SCAN+rVV10 relaxation (8 atoms, 147 k-points, 5 steps): 12 s on 16 vCPUs (AMD EPYC).", "Our DFT code, r²SCAN+rVV10 single point with band energies, 2 runs (8 atoms, 200 k-points): 13 s (bands at 100 k-points) and 23 s (bands at 301 k-points) on 16 vCPUs.", "Our DFT code, r²SCAN+rVV10 single point with band energies, 2 runs (8 atoms, 200 k-points): 16 s (bands at 11 k-points) and 28 s (bands at 14 k-points) on 4 vCPUs.", "Our DFT code, r²SCAN+rVV10 single point with density of states (8 atoms, 75 k-points, 600-point k-mesh for the density of states): 36 s on 4 vCPUs (AMD EPYC).", "Our DFT code, r²SCAN+rVV10+SOC single point with density of states (8 atoms, 75 k-points, 600-point k-mesh for the density of states): 52 s on 16 vCPUs (AMD EPYC).", "Our DFT code, r²SCAN+rVV10+SOC single point with band energies (8 atoms, 75 k-points, bands at 9 k-points): 15 s on 16 vCPUs (AMD EPYC).", "Together these used 43 vCPU-minutes."]}}